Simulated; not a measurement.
{"material": "A free film of monoclinic (P2₁/c) HfO2 with (001) faces, 6 layers of cations thick, at its crystal's own lattice, with 2 × (HCl taken up) on each face of the cell", "series": ["A free film of monoclinic (P2₁/c) HfO2 with (001) faces, 6 layers of cations thick, at its crystal's own lattice, with both faces ended alike. What changes is the ending.", "A free film of monoclinic (P2₁/c) HfO2 with (001) faces, 6 layers of cations thick, at its crystal's own lattice, with n × (HCl taken up) on each face of the cell. What changes is the number n.", "A free film of a compound in the phase monoclinic (P2₁/c) with (001) faces, 6 layers of cations thick, at its crystal's own lattice, with 2 × (HCl taken up) on each face of the cell. What changes is the compound.", "A free film of HfO2 with faces that come from the fluorite cube's {100}, 6 layers of cations thick, at its crystal's own lattice, with 2 × (HCl taken up) on each face of the cell. What changes is the phase and its face."], "method": "Plane-wave PAW DFT in VASP 6.6.1, with static nuclei and a 600 eV cutoff, on a neutral periodic film of Hf12O24Cl4H4 with 14 Å of vacuum and a dipole correction. It was cut from the crystal's r²SCAN+rVV10 structure (indexed on a cell of 5.087, 5.183 and 5.249 Å at 90.0°, 99.3° and 90.0°), with a face of 5.087 × 5.183 Å at 90.0°. Energies are on a 2×2 k-mesh that is shifted off Γ. Levels are on a 2×2 one with Γ, which can miss a band's edge, and so are HSE06's energies, as differences from r²SCAN+rVV10's. One-shot HSE06 is HSE06's energy and levels on r²SCAN+rVV10's orbitals, without self-consistency. There is no vibrational energy, substrate or electrode. The learned potential PET-MAD, with an electrostatic term of ours, relaxed 483 arrangements of a face on 1 cut of the crystal, with the inside held, and then 24 whole films. With its steps, r²SCAN+rVV10 relaxed 1 structure. No larger cell was searched, and no other phase unless the film fell into it. Every atom was free, with no symmetry. The other functionals' values are single points on that structure and on its crystal's. By our own marks, a film keeps its phase if at most a twentieth of its middle layers' bonds break, as few are new, and as vectors they lie within 0.42 Å of the crystal's on average. A bond that moves by over 1.2 Å counts as broken.", "known_errors": ["We have no measured energy for this sort of ending.", "The crystals' ionisation energies in HSE06, one-shot or self-consistent, against 9 from photoemission on oxides and GaN: 7% off on average (our mark is 10%), and 3 are too large in size; the changes between them are 71% off (mark 50%), and 24 of 27 go the right way. This missed our marks.", "A search with twice the effort, from another seed, found a lower form, by over 0.02 J/m², in 3 of 34 films with an ending or moved ions that keep their phase. The largest gain was 0.09 J/m², or 8% of their mean surface energy.", "The records give the forms so found, but a film with no such start may have missed as much.", "With hydrogen on the faces, the levels depend on which of several nearly tied arrangements is lowest. In 33 of our first 94 watered films with several forms, those within 0.1 eV of each other differed by over 0.5 eV in the vacuum's step, and by up to 1.9 eV, or 30% of an ionisation energy.", "In PBEsol, Quantum ESPRESSO's energies for each area differ from VASP's by 1.1% on average, in 82 of our bare films.", "On average over the 348 of our bare HfO2 films that had both, one-shot HSE06 differs from self-consistent HSE06 by 0.3% in the energy for each area, +0.05 eV (+0.6%) in the ionisation energy and +0.13 eV (+2.5%) in the gap.", "Another code, our DFT code, with its own PAW files, puts the polar, antipolar and tetragonal crystals' r²SCAN+rVV10 energies over the monoclinic's within 2.1 meV per cation of VASP's, and within 3.5%."], "thickness_at_the_crystal's_density_nm": 1.55, "r²SCAN+rVV10_phase": "Of the 42 bonds that its middle has as cut, it has broken 0, and it has made 0 new. As vectors they lie 0.09 Å from the crystal's. The coordination there is 6.7. So it keeps its phase.", "energies": {"about": "The film's energy over that of its crystal and the gases, for the area of its two faces, so it's their mean. The cell takes up 4 HCl, as free molecules at 0 K.", "surface_energy_J_per_m2": {"r²SCAN+rVV10": -0.072, "r²SCAN": -0.065, "PBEsol": -0.118, "LDA": -0.384, "one-shot HSE06": -0.02, "HSE06": -0.027}, "the_compound's_usual_phase": "monoclinic (P2₁/c)", "the_film's_energy_over_that_phase's_crystal_and_the_gases_meV_per_cation": {"r²SCAN+rVV10": -19.8, "r²SCAN": -18.0, "PBEsol": -32.4, "LDA": -105.3, "one-shot HSE06": -5.6, "HSE06": -7.5}, "coverage": "7.59 × (HCl taken up) per nm²", "energy_of_the_change_from_the_bare_film_eV": {"for": "each (HCl taken up)", "r²SCAN+rVV10": -1.732, "r²SCAN": -1.508, "PBEsol": -1.495, "LDA": -1.951, "one-shot HSE06": -1.347, "HSE06": -1.349, "methods_agree_on_the_sign": "yes"}}, "r²SCAN+rVV10_stress": {"about": "The film's stress beyond its crystal's, as the mean of its two faces. It's positive where a face would shrink, and x is along the cell's first axis.", "surface_stress_N_per_m": {"xx": -4.02, "yy": -2.13, "xy": -1.05}}, "levels_eV": {"the_top's_vacuum_over_the_bottom's": {"r²SCAN+rVV10": 0.0, "r²SCAN": 0.0, "PBEsol": 0.0, "LDA": 0.0, "HSE06": 0.0}, "about_the_edges": "Against the vacuum beside each face. The film's own edges are its last filled and first empty levels, wherever in the film they lie. The crystal's edges are those of the bulk, placed by the mean potential at the middle layers' cations, so they leave out surface states and confinement.", "the_film's_own_edges": {"r²SCAN+rVV10": {"top": {"ionisation_energy": 8.11, "electron_affinity": 4.31}, "bottom": {"ionisation_energy": 8.11, "electron_affinity": 4.31}, "gap": 3.8}, "one-shot HSE06": {"top": {"ionisation_energy": 8.76, "electron_affinity": 3.84}, "bottom": {"ionisation_energy": 8.76, "electron_affinity": 3.84}, "gap": 4.92}, "HSE06": {"top": {"ionisation_energy": 8.71, "electron_affinity": 3.94}, "bottom": {"ionisation_energy": 8.72, "electron_affinity": 3.95}, "gap": 4.77}}, "the_crystal's_edges": {"r²SCAN+rVV10": {"top": {"ionisation_energy": 8.95, "electron_affinity": 4.4}, "bottom": {"ionisation_energy": 8.96, "electron_affinity": 4.4}, "gap": 4.55}, "one-shot HSE06": {"top": {"ionisation_energy": 9.69, "electron_affinity": 3.93}, "bottom": {"ionisation_energy": 9.69, "electron_affinity": 3.94}, "gap": 5.76}, "HSE06": {"top": {"ionisation_energy": 9.7, "electron_affinity": 4.04}, "bottom": {"ionisation_energy": 9.7, "electron_affinity": 4.04}, "gap": 5.66}}, "change_in_the_crystal's_ionisation_energy_from_the_bare_film_as_the_faces'_mean": {"r²SCAN+rVV10": 1.17, "one-shot HSE06": 1.17, "HSE06": 1.2, "methods_agree_on_the_sign": "yes"}}, "r²SCAN+rVV10_structure": {"about": "Coordinations are Hoppe's effective ones, with their weighted bond lengths. An anion's charge is Bader's, with its hydrogens'. A face's anions are those down to 1.2 Å under its outer layer of cations.", "space_group_within_0.05_A": "P-1", "its_cut_leaves_two_like_faces": true, "the_crystal": {"coordination": 6.8, "bond_A": 2.125, "bader_charge_e": 2.65, "anions": ["4 O on 3 cations at 2.08 Å, -1.30 e", "4 O on 4 cations at 2.19 Å, -1.35 e"]}, "layers_of_cations_from_the_top": {"coordination": [6.7, 6.6, 6.7, 6.7, 6.6, 6.7], "bond_A": [2.182, 2.122, 2.124, 2.124, 2.122, 2.182], "bader_charge_e": [2.62, 2.65, 2.65, 2.65, 2.65, 2.62]}, "spacings_between_them_A": [2.625, 2.614, 2.612, 2.614, 2.625], "their_changes_from_the_crystal's_percent": [1.4, 0.9, 0.9, 0.9, 1.4], "each_face's_anions_and_any_foreign_ones_inside": {"top": ["1 Cl on 1 cation at 2.53 Å, -0.68 e", "1 Cl on 2 cations at 2.61 Å, -0.66 e", "1 O on 3 cations at 2.06 Å, -1.28 e", "1 O on 4 cations at 2.21 Å, -1.36 e", "2 OH on 2 cations at 2.06 Å, -0.64 e"], "bottom": ["1 Cl on 1 cation at 2.53 Å, -0.68 e", "1 Cl on 2 cations at 2.61 Å, -0.66 e", "1 O on 3 cations at 2.06 Å, -1.28 e", "1 O on 4 cations at 2.21 Å, -1.36 e", "2 OH on 2 cations at 2.06 Å, -0.64 e"]}, "cell_A": [[5.087, 0.0, 0.0], [0.0, 5.183, 0.0], [0.0, 0.0, 32.1]], "fractional_positions": {"Cl": "0.7691 0.8088 0.7812; 0.3813 0.3002 0.7624; 0.7833 0.7002 0.2376; 0.3957 0.1916 0.2188", "H": "0.1789 0.8050 0.7602; 0.9414 0.1851 0.7510; 0.2233 0.8155 0.2490; 0.9861 0.1954 0.2398", "O": "0.2548 0.7920 0.7323; 0.8966 0.2134 0.7218; 0.8227 0.6894 0.6852; 0.4580 0.2412 0.6683; 0.3668 0.7523 0.6576; 0.9991 0.3197 0.6400; 0.9092 0.8217 0.6049; 0.5442 0.2552 0.5856; 0.4508 0.7429 0.5773; 0.0878 0.1760 0.5576; 0.9915 0.6748 0.5240; 0.6301 0.2435 0.5039; 0.5348 0.7568 0.4961; 0.1735 0.3255 0.4760; 0.0772 0.8244 0.4424; 0.7143 0.2574 0.4227; 0.6208 0.7451 0.4144; 0.2558 0.1786 0.3951; 0.1658 0.6806 0.3600; 0.7982 0.2480 0.3424; 0.7069 0.7592 0.3317; 0.3423 0.3110 0.3148; 0.2682 0.7871 0.2782; 0.9101 0.2084 0.2677", "Hf": "0.5911 0.9570 0.7116; 0.1550 0.4738 0.6963; 0.6720 0.5429 0.6284; 0.2375 0.0419 0.6159; 0.7568 0.9575 0.5473; 0.3230 0.4577 0.5341; 0.8420 0.5426 0.4659; 0.4082 0.0428 0.4527; 0.9274 0.9584 0.3841; 0.4930 0.4575 0.3716; 0.0099 0.5265 0.3037; 0.5739 0.0434 0.2884"}}, "run_times": ["a crystal's r²SCAN+rVV10 relaxation in VASP, with steps from PET-MAD (12 atoms): 473 s on 16 vCPUs (AMD EPYC).", "a search of the faces with the learned potential PET-MAD, 5 runs (36 to 44 atoms): 132 to 258 s each on 16 vCPUs (AMD EPYC, Intel Xeon).", "a film's r²SCAN+rVV10 relaxation in VASP, with steps from PET-MAD, 2 runs (36 to 44 atoms): 455 to 607 s each on 16 vCPUs (AMD EPYC).", "relaxations with the learned potential PET-MAD, 2 runs (36 to 44 atoms): 30 to 37 s each on 8 vCPUs (AMD EPYC, Intel Xeon).", "a film's single points in VASP, in r²SCAN+rVV10, r²SCAN, PBEsol and the LDA, with Bader's charges by critic2, 2 runs (36 to 44 atoms): 559 to 719 s each on 16 vCPUs (AMD EPYC).", "a film's one-shot HSE06 single point in VASP, after one in r²SCAN+rVV10, 2 runs (36 to 44 atoms): 265 to 464 s each on 16 vCPUs (AMD EPYC).", "a film's HSE06 single point in VASP, after one in r²SCAN+rVV10, 2 runs (36 to 44 atoms): 1,629 to 1,709 s each on 32 vCPUs (AMD EPYC, Intel Xeon).", "a crystal's single points in VASP, in r²SCAN+rVV10, r²SCAN, PBEsol and the LDA, with Bader's charges by critic2 (12 atoms): 188 s on 8 vCPUs (AMD EPYC).", "a crystal's one-shot HSE06 single point in VASP, after one in r²SCAN+rVV10, 2 runs (12 atoms): 135 to 137 s each on 8 vCPUs (AMD EPYC).", "a crystal's HSE06 single point in VASP, after one in r²SCAN+rVV10 (12 atoms): 495 s on 16 vCPUs (AMD EPYC).", "a crystal's single points in VASP, in r²SCAN+rVV10, r²SCAN, PBEsol and the LDA, with Bader's charges by critic2 (12 atoms): 176 s on 16 vCPUs (AMD EPYC).", "a crystal's HSE06 single point in VASP, after one in r²SCAN+rVV10 (12 atoms): 583 s on 32 vCPUs (AMD EPYC).", "a film's r²SCAN+rVV10 single point in VASP, as a triplet (36 atoms): 934 s on 16 vCPUs (AMD EPYC).", "a molecule's r²SCAN+rVV10 relaxation in VASP, and its single points in the other functionals (2 atoms): 239 s on 16 vCPUs (AMD EPYC)."]}